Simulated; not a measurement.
{"formula": "La5Zn4In", "space_group": "P4/mmm", "property": "magnetic moments under pressure", "method": {"name": "r²SCAN, from cells of slightly less and more volume with the shape and atoms relaxed, at 0 K", "program": "dft", "known_error": "In our tests of r²SCAN on three strongly magnetic metals, the net moment's fall with pressure was within 12% of the measured one in two of them, but three times too small in YFe₂, and in 29 crystals whose d ln m/d ln V was 1 or more, another meta-GGA found no magnetic order in half, and typically differed by a factor of two in the rest."}, "caution": "The crystal's structure or ground state is in some doubt; see the notes after the results.", "structure": {"cell": {"a": 3.766, "c": 19.271}, "sites": [["La", "1a", 0, 0, 0], ["La", "2g", 0, 0, 0.1945], ["La", "2g", 0, 0, 0.3872], ["Zn", "2h", 0.5, 0.5, 0.0976], ["Zn", "2h", 0.5, 0.5, 0.2901], ["In", "1d", 0.5, 0.5, 0.5]], "relaxed_in": "r²SCAN", "starting_structure": "a calculated one from the Alexandria database"}, "values": {"log_moment_slope_with_log_volume": 2.18, "hydrostatic_bulk_modulus_GPa": 48.9}, "ground_state": {"method": "r²SCAN", "program": "dft", "energy_above_hull_meV_per_atom": 12, "magnetic_order": "ferromagnetic", "kind_of_order_is_decided_in_this_method": false}, "notes_on_the_results": {"notes": ["With 2% less and more volume (steps of 0.02 in ln V), and the shape and atoms relaxed, in the same magnetic order, the pressure changes by +1.02 and −0.94 GPa, which is a bulk modulus of 48.9 GPa. Each 1% of volume changes a by 0.33% and c by 0.34%.", "The integral of the spin density's size, which is 0.09 μB per atom, changes by −4.58% when squeezed and by +4.15% when stretched, so d ln m/d ln V is 2.18. The net moment changes by −0.017 and +0.016 μB per formula unit.", "The remaining notes are on the crystal's structure and ground state.", "The magnetic order is undecided, since the lowest states are too close to rank with confidence. DFT often gives a metal weak moments that the real one lacks, so this one's may not be real."]}, "run_times": {"this_property": ["r²SCAN relaxation in a fixed cell, 5 runs (10 atoms, 507 k-points, spin-polarised): from 29 s (1 step) to 1.8 min (3 steps) on 16 vCPUs, summing to 4.9 min."]}}